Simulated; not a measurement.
{"formula": "Rb2LaScSe4", "space_group": "P2/m", "property": "electric field gradients and quadrupole couplings", "method": {"name": "r²SCAN+rVV10", "program": "dft", "known_error": "In our tests on 74 crystals, 83 quadrupole couplings of various elements lay typically 10% from the measured ones, and within 25% four times in five, though small ones can be far off."}, "notes": ["The gradients are for atoms at rest. Vzz is the tensor's principal value of largest size. A coupling is the size of eQVzz/h, for the isotope's tabulated quadrupole moment Q (Stone, IAEA, INDC(NDS)-0833, 2021). A site's number counts its element's sites in the structure's order.", "The remaining notes are on the crystal's structure and ground state.", "The gap in r²SCAN+rVV10 is typically 20 to 30% too narrow, by our tests."], "structure": {"cell": {"a": 7.326, "b": 4.225, "c": 8.243, "beta": 107.1}, "sites": [["Rb", "1a", 0, 0, 0], ["Rb", "1e", 0.5, 0.5, 0], ["La", "1f", 0, 0.5, 0.5], ["Sc", "1g", 0.5, 0, 0.5], ["Se", "2m", 0.2564, 0, 0.6999], ["Se", "2n", 0.2893, 0.5, 0.3088]], "relaxed_in": "r²SCAN+rVV10", "starting_structure": "a calculated one from the Alexandria database"}, "values": {"sites": {"Rb1": {"Vzz_1e21_V_per_m2": -4.61, "asymmetry": 0.16, "isotope": "87Rb", "quadrupole_coupling_size_MHz": 14.9, "highest_NQR_line_MHz": 7.47}, "Rb2": {"Vzz_1e21_V_per_m2": -6.3, "asymmetry": 0.22, "isotope": "87Rb", "quadrupole_coupling_size_MHz": 20.3, "highest_NQR_line_MHz": 10.2}, "La": {"Vzz_1e21_V_per_m2": 5.61, "asymmetry": 0.78, "isotope": "139La", "quadrupole_coupling_size_MHz": 28.0, "highest_NQR_line_MHz": 5.6}, "Sc": {"Vzz_1e21_V_per_m2": 0.99, "asymmetry": 0.57, "Vzz_axis": "at 89° to its shortest bond (to Se)", "isotope": "45Sc", "quadrupole_coupling_size_MHz": 5.29, "highest_NQR_line_MHz": 1.09}, "Se1": {"Vzz_1e21_V_per_m2": 6.53, "asymmetry": 0.44}, "Se2": {"Vzz_1e21_V_per_m2": -7.38, "asymmetry": 0.5}}}, "ground_state": {"method": "r²SCAN+rVV10", "program": "dft", "energy_above_hull_meV_per_atom": 37, "magnetic_order": "none"}, "run_times": {"this_property": ["r²SCAN+rVV10 single point with electric field gradients (8 atoms, 168 k-points): 38 s on 4 vCPUs (Intel Xeon)."]}}